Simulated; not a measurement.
{"formula": "EuPO4", "space_group": "P2_1/c", "property": "effective masses", "method": {"name": "r²SCAN without spin–orbit coupling or phonons, as the bare bands' conductivity masses, averaged over each edge's carriers at 300 K", "program": "The DFT code and BoltzTraP2 26.3.1", "known_error": "We have no test on magnets or on bands as narrow as its electrons' and holes', whose masses depend strongly on the functional, and whose real carriers often hop as small polarons."}, "notes": ["A carrier's mass is the harmonic mean over directions.", "The distance to the next band is the least at one k-point, among the states within 0.1 eV of the edge.", "A density-of-states mass is that of one band with both spins which would hold as many carriers.", "Spin–orbit coupling on its heavy atoms can change the masses markedly.", "The moments are held in their order, which a real crystal may have lost at 300 K. Another order, even of nearly the same energy, can halve or double a heavy mass.", "Values are capped at 50 mₑ. A heavier mass is only rough, and the interpolation's noise can make it far too light.", "Coordinates of k are in the reciprocal axes of the conventional cell.", "The remaining notes are on the crystal's structure and ground state.", "r²SCAN puts Eu's filled 4f levels too high, which narrows the gap of a compound of divalent Eu or closes it, and its volume can be 5% too small. It also binds trivalent Eu too weakly, by about 0.6 eV for each Eu atom beyond its usual error, in our test against measurement.", "Beside the open 4f shell of trivalent Ce, Eu or Yb, the gap in r²SCAN usually opens at the 4f levels, and was 4 to 8 times too narrow in our tests on five oxides.", "r²SCAN can choose the wrong magnetic order, or give one to a crystal that really has none."], "caution": "Some of these results are doubtful; see the notes after them.", "values": {"electron_mass_mₑ": 17, "electron_masses_by_direction_mₑ": {"at 14° from a": 8.0, "at 14° from the normal to the ab plane": 27, "along b": "over 50"}, "electron_density_of_states_mass_mₑ": 14, "effective_density_of_conduction_states_at_300_K_per_cm3": 1.4e+21, "conduction_bottom_at": "zone-boundary point k = (0.5, 0.5, 0)", "distance_to_the_next_conduction_band_of_its_spin_eV": 0.0, "distance_to_the_conduction_bottom_of_the_other_spin_eV": 3.98, "hole_mass_mₑ": 6.3, "hole_masses_by_direction_mₑ": {"along b": 3.6, "at 10° from the normal to the bc plane": 6.8, "at 10° from c": 18}, "hole_density_of_states_mass_mₑ": 5.7, "effective_density_of_valence_states_at_300_K_per_cm3": 3.4e+20, "valence_top_at": "near k = (0.33, 0, 0.24)", "distance_to_the_next_valence_band_of_its_spin_eV": 0.0, "distance_to_the_valence_top_of_the_other_spin_eV": 0.18}, "structure": {"cell": {"a": 6.365, "b": 6.909, "c": 8.056, "beta": 126.37}, "sites": [["Eu", "4e", 0.1841, 0.1581, 0.2788], ["P", "4e", 0.3099, 0.6626, 0.1969], ["O", "4e", 0.1196, 0.6641, 0.6168], ["O", "4e", 0.1882, 0.5052, 0.2502], ["O", "4e", 0.3395, 0.6031, 0.0278], ["O", "4e", 0.409, 0.2122, 0.1217]], "relaxed_in": "r²SCAN", "starting_structure": "a measured one from the Crystallography Open Database"}, "ground_state": {"method": "r²SCAN", "program": "dft", "energy_above_hull_meV_per_atom": 0, "magnetic_order": "ferromagnetic"}, "notes_on_the_results": {"notes": ["Electrons, whose edge lies at the zone-boundary point k = (0.5, 0.5, 0): 7.97 mₑ at 14° from a, 26.7 at 14° from the normal to the ab plane and 110 along b, with a harmonic mean of 17.5. Their density-of-states mass, that of one band with both spins which would hold as many carriers as all their valleys do, is 14.4 mₑ. Two bands of one spin meet at the edge. The other spin's edge lies about 3.98 eV higher.", "HSE06 puts the conduction bottom at zone-boundary point k = (0.5, 0, 0), so the electrons' masses may differ from these.", "HSE06 puts the valence top at zone-boundary point k = (0.5, 0, 0), so the holes' masses may differ from these.", "The gap of these bands, 0.36 eV, is well under HSE06's, 2.89, so their edges may be other states than the real ones, or have other shapes.", "The remaining notes are on the crystal's structure and ground state.", "Its Eu has a moment of about 6 μB, which marks it as trivalent, or nearly so. The real trivalent ion has no moment in its ground state, since its orbital moment, which is left out here, cancels its spin. r²SCAN also puts its one empty majority-spin 4f level at or just above the Fermi level, which closes any real gap or makes it far too narrow."]}, "run_times": {"this_property": ["r²SCAN single point with band energies, 8 runs (24 atoms, 144 k-points, spin-polarised): from 27 s (bands at 2 k-points) to 81 s (bands at 160 k-points) on 16 vCPUs (AMD EPYC), summing to 6.9 min.", "BoltzTraP2, band interpolation and Boltzmann transport (24 atoms, 17 bands, 401 irreducible k-points): 8 s on 4 vCPUs (AMD EPYC).", "Together these used 1.9 vCPU-hours."]}}